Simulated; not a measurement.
{"formula": "Na3GaNp3S8", "space_group": "R-3m", "property": "relaxed structure and formation energy", "method": {"name": "r²SCAN", "program": "dft", "known_error": "On compounds of Pa to Cm in our tests, with or without rVV10, it missed over 50 measured formation enthalpies by 0.07 to 0.08 eV per atom and 147 volumes by 2.2% on average."}, "notes": ["A learned potential took the relaxation's first steps, and DFT finished it. No distortion of lower symmetry was looked for, except any that an order of spins or orbitals brings, so the crystal may be unstable against one.", "The values with spin–orbit coupling rest on a further run, with no atom moved and the spins started along c. All the others leave it out. With Pa to Cm we haven't tested the coupling's effect on the formation energy against measurement, and it can differ much between functionals and between programs.", "The hull is built from a list of measured and predicted phases of these elements, in the same method. Most of those were relaxed by a learned potential and then loosely by DFT, which in a few left the potential's cell as it was.", "In our tests the cohesive energies of Th to Cm missed by up to 1 eV per atom.", "The states at the Fermi level are averaged over about 0.1 eV.", "A label such as S1 counts that element's sites, in the structure's order.", "The formation energy is relative to bcc Na, α-Ga, α-Np and orthorhombic S₈.", "Our list of phases has no other structure of this formula, so none was compared.", "A partly filled 5f shell has several states in r²SCAN, and a calculation can end in one that is up to 0.1 eV per atom above the lowest, with another gap and another ranking of the magnetic orders.", "The moments on neptunium are the spins alone, without the orbital moment, which opposes the spin and is usually as large or larger. The real moments on neptunium, and their order, may be quite different, or they may vanish.", "Neptunium has no stable isotope, so this crystal is radioactive.", "r²SCAN puts the filled 5f levels of neptunium too high and the empty ones too low, which can close a gap, and then makes its magnetic order unreliable.", "r²SCAN can give a metal moments that are too large, or that the real one lacks, and can choose the wrong order."], "caution": "Some of these results are doubtful; see the notes after them.", "structure": {"cell": {"a": 7.954, "c": 19.855}, "sites": [["Na", "9d", 0.5, 0, 0.5], ["Ga", "3a", 0, 0, 0], ["Np", "9e", 0.5, 0, 0], ["S", "6c", 0, 0, 0.256], ["S", "18h", 0.1535, 0.8465, 0.071]], "relaxed_in": "r²SCAN", "before_relaxation": {"source": "a calculated one from the Alexandria database", "space_group": "R-3m", "cell": {"a": 7.947, "c": 20.02}, "sites": [["Na", "9d", 0.5, 0, 0.5], ["Ga", "3a", 0, 0, 0], ["Np", "9e", 0.5, 0, 0], ["S", "6c", 0, 0, 0.2576], ["S", "18h", 0.1576, 0.8424, 0.0703]]}}, "values": {"formation_energy_eV_per_atom": -1.639, "energy_above_hull_meV_per_atom": 89, "cohesive_energy_eV_per_atom": 4.49, "band_gap_eV": 0.0, "states_at_fermi_level_per_eV_per_atom": 0.16, "unenhanced_sommerfeld_coefficient_mJ_per_K2_per_mol_of_atoms": 0.37, "density_g_per_cm3": 5.07, "volume_Å3_per_atom": 24.17, "magnetic_order": "ferromagnetic", "kind_of_order_is_decided_in_this_method": false, "net_moment_μB_per_formula_unit": 11.0, "formation_energy_with_spin_orbit_eV_per_atom": -1.607, "band_gap_with_spin_orbit_eV": 0.0, "states_at_fermi_level_with_spin_orbit_per_eV_per_atom": 0.16, "dimensions_of_bonding": 3, "is_polar": false, "nearest_neighbours_Å": {"Ga–S": 2.54, "Np–S": 2.76, "Na–S": 2.9}, "neighbours": {"Na": "6 S (2 at 2.90 and 4 at 2.91 Å) [NaS₆ octahedron, angles 78 to 102°]", "Ga": "6 S at 2.54 Å [GaS₆ octahedron]", "Np": "6 S (2 at 2.76 and 4 at 2.78 Å) [NpS₆ octahedron, angles 79 to 101°]", "S1": "3 Np at 2.76 Å and 3 Na at 2.90 Å", "S2": "1 Ga at 2.54 Å, 2 Np at 2.78 Å and 2 Na at 2.91 Å"}, "shortest_distances_of_other_pairs_Å": {"Na–Na": 3.98, "Ga–Np": 3.98, "Np–Np": 3.98}, "lowest_mixture_of_other_formulas": [{"formula": "Na2NpS3", "space_group": "C2/m", "share_of_atoms": 0.4, "formation_energy_eV_per_atom": -1.746, "structure_is_by_analogy": true}, {"formula": "Np2S3", "space_group": "Pnma", "share_of_atoms": 0.333, "formation_energy_eV_per_atom": -2.181, "structure_is_from": "the Materials Project"}, {"formula": "NaGaS2", "space_group": "I-42d", "share_of_atoms": 0.267, "formation_energy_eV_per_atom": -1.134, "structure_is_by_analogy": true}], "energy_above_that_mixture_meV_per_atom": 89}, "notes_on_the_results": {"notes": ["Through its 6 S, Na shares edges with 4 Na, 2 Ga and 4 Np, and corners with 6 Np. Through its 6 S, Ga shares edges with 6 Na and 6 Np. Through its 6 S, Np shares edges with 4 Na, 2 Ga and 4 Np, and corners with 6 Na.", "The magnetic order is undecided, since the lowest states are too close to rank with confidence.", "With spin–orbit coupling any gap is at most 0.02 eV."]}, "run_times": {"relaxation_and_ground_state": ["The learned potential PET-OMat, first guess at the structure, which DFT may not use (15 atoms): 10 s on 4 vCPUs (Intel Xeon).", "r²SCAN single point, 2 runs (15 atoms, spin-polarised): 77 s (3×3×3 k-mesh) and 1.9 min (98 k-points, light settings) on 4 vCPUs (Intel Xeon).", "r²SCAN single point, 11 runs (spin-polarised): from 32 s (30 atoms, 49 k-points, light settings) to 9.8 min (30 atoms, 64 k-points, light settings) on 16 vCPUs, summing to 34 min.", "r²SCAN single point (60 atoms, 64 k-points, spin-polarised, light settings): 21 min on 32 vCPUs (AMD EPYC).", "r²SCAN relaxation (15 atoms, 5×5×5 k-mesh, spin-polarised, 6 steps): 2.1 min on 16 vCPUs (AMD EPYC).", "r²SCAN single point, with its SCF unconverged (60 atoms, 64 k-points, spin-polarised, light settings): 17 min on 16 vCPUs (Intel Xeon).", "r²SCAN single point with band energies, 2 runs (15 atoms, 400 k-points, spin-polarised): 48 s (bands at 8 k-points) and 90 s (bands at 90 k-points) on 16 vCPUs (AMD EPYC).", "r²SCAN single point with density of states (15 atoms, 4×4×4 k-mesh, 8×8×8 k-mesh for the density of states, spin-polarised): 44 s on 16 vCPUs (AMD EPYC).", "r²SCAN+SOC single point with density of states (15 atoms, 4×4×4 k-mesh, 8×8×8 k-mesh for the density of states): 4.5 min on 16 vCPUs (Intel Xeon).", "r²SCAN+SOC single point with band energies (15 atoms, 4×4×4 k-mesh, bands at 16 k-points): 2.1 min on 16 vCPUs (AMD EPYC).", "Together these used 28 vCPU-hours."]}}